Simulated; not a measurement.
{"series": "Ta(Cp)* → Ta(cyclo[CCHCHCHCH])* + H* (Cp is cyclopentadienyl, C5H5) on TaSi₂(10-12)", "what_changes": "the layer that covers the face", "about": "These values are gathered from the members' own records, and the series may have further members that aren't given here. A pair of members is compared in the methods that have both. The methods disagree on it if two put it in opposite orders, each by more than any stated margin, and it's otherwise too close to tell if one is within that margin. Signs are counted likewise. A percentage is null where the mean size is within the margin. Agreement between methods doesn't show that they're right.", "quantities": [{"quantity": "the top above the reactants, in eV", "methods_and_checks": ["Plane-wave PAW DFT. rev-vdW-DF2 made the structures and vibrations, from starts that learned potentials proposed, and r²SCAN+rVV10, optB88-vdW and RPBE are single points on those structures. optB88-vdW is close kin to rev-vdW-DF2, so their agreement shows little. RPBE has no dispersion, so it binds large fragments too weakly, to the slab and to each other. A star marks what is adsorbed. Energies are electronic, with no zero-point energy unless they say so. PET-MAD ran with D3 dispersion. A covered cell keeps its whole layer, and no barrier to getting through that is counted. Against 15 barriers of small molecules on Ru, Rh, Ir and NiAl, derived from measurements (three are those of functionals that match molecular beams, one of them RPBE), the mean absolute error was 0.41 eV (46% of the mean size) in rev-vdW-DF2, 0.50 (55%) in r²SCAN+rVV10, 0.35 (39%) in optB88-vdW and 0.16 (18%) in RPBE. On average rev-vdW-DF2 put the 7 from the gas 0.56 eV (77%) too low, the 5 splittings on the surface 0.29 eV (31%) too low and the 3 recombinations 0.28 eV (22%) too high. In rev-vdW-DF2, 29 differences between them of over 0.2 eV (0.87 on average) were 58% off, and 86% had the right sign. So rev-vdW-DF2 missed our pass mark (0.2 eV and 25%, with differences under 50% off and 85% right in sign). RPBE met it. Trends between faces are barely tested. No measured case had a halogen, a precursor or a large ligand, or was on Mo or a silicide. That check is of clean faces. Among spectators only two values were checked, water's binding among O on Ru and CO's barrier to burning among O on Rh (with 0.44 of a layer, against the measured 0.5), and the mean absolute error was 0.18 eV (20% of the mean size) in rev-vdW-DF2, 0.33 (37%) in r²SCAN+rVV10, 0.18 (21%) in optB88-vdW and 0.27 (30%) in RPBE. These are too few for a pass."], "members": [{"member": "none", "rev-vdW-DF2": 1.71, "r²SCAN+rVV10": 1.84, "optB88-vdW": 1.82, "RPBE": 1.92}, {"member": "Si*, 18 in the cell, or 11.8 a nm²", "rev-vdW-DF2": 2.13, "r²SCAN+rVV10": 2.26, "optB88-vdW": 2.16, "RPBE": 2.18}], "agreement": {"margin": 0.05, "all methods but RPBE": {"on_each_member's_sign": {"agree": 2, "disagree": 0}, "on_each_pair's_order": {"agree": 1, "disagree": 0}}, "all methods": {"on_each_member's_sign": {"agree": 2, "disagree": 0}, "on_each_pair's_order": {"agree": 1, "disagree": 0}}, "r²SCAN+rVV10 against rev-vdW-DF2": {"on_each_member's_sign": {"agree": 2, "disagree": 0}, "on_each_pair's_order": {"agree": 1, "disagree": 0}, "mean_difference": 0.13, "mean_absolute_difference_as_percent_of_the_mean_size": 6.8, "mean_absolute_difference_in_changes_between_members_as_percent_of_their_mean_size": 0.0}, "optB88-vdW against rev-vdW-DF2": {"on_each_member's_sign": {"agree": 2, "disagree": 0}, "on_each_pair's_order": {"agree": 1, "disagree": 0}, "mean_difference": 0.07, "mean_absolute_difference_as_percent_of_the_mean_size": 3.6, "mean_absolute_difference_in_changes_between_members_as_percent_of_their_mean_size": 19.0}, "RPBE against rev-vdW-DF2": {"on_each_member's_sign": {"agree": 2, "disagree": 0}, "on_each_pair's_order": {"agree": 1, "disagree": 0}, "mean_difference": 0.13, "mean_absolute_difference_as_percent_of_the_mean_size": 6.8, "mean_absolute_difference_in_changes_between_members_as_percent_of_their_mean_size": 38.1}}}]}